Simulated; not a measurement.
{"formula": "ZnCoPdO4", "space_group": "Imma", "property": "surface energy and band edges", "of": {"face": "(0 1 1)", "termination": "half a plane of Pd, with Zn at 0.64 Å beneath it as cut"}, "method": {"name": "r²SCAN on a slab, with HSE06 for the band edges that are marked so", "program": "dft", "known_error": "Magnets with a gap are untested, and on ten faces of other crystals ionisation energies were on average 0.8 eV too low in r²SCAN and 0.4 eV off in HSE06, and up to 1.7 and 1.1 too low."}, "notes": ["The slab was started in the crystal's magnetic order, and no other was tried at the face.", "The band edges are the crystal's own, and leave out the face's states in the gap.", "The moments are sizes, for each element's outermost atoms, however deep those lie. Each is within a sphere whose radius is about 0.4 of its atom's shortest bond, so a change in that bond at the face changes the value by that alone.", "The cut leaves half of one plane on each side, and a face that ends in a whole plane can have very different values.", "The cut breaks 9.9 Pd–O (2.02 to 2.25 Å) and 6.6 Zn–O (1.97 Å) bonds per nm², for the two new faces together.", "The slab's atoms weren't shaken in DFT, so any distortion that orders the orbitals at the face may have been missed. In our tests with a U on six faces whose ions have a choice of orbitals, shaking lowered two surface energies, by 12 and 23%.", "The slab is bare and stoichiometric. A learned potential (PET-OMat) chose its cut and starting positions, from which r²SCAN relaxed it, with its middle held. A reconstruction may have been missed.", "The remaining notes are on the crystal's structure and ground state.", "r²SCAN can choose the wrong magnetic order, or give one to a crystal that really has none."], "caution": "Some of these results are doubtful; see the notes after them.", "values": {"surface_energy_J_per_m2": 1.08, "ionisation_energy_eV": 4.83, "electron_affinity_eV": 4.51, "ionisation_energy_hse06_eV": 5.78, "electron_affinity_hse06_eV": 4.09, "gap_at_face_eV": 0.17, "filled_surface_states_above_valence_top_eV": 0.16, "tensile_surface_stress_averaged_over_directions_N_per_m": 1.6, "outer_atoms_move_out_from_slab_middle_A": {"Pd": 0.28}, "moment_within_spheres_of_topmost_atoms_μB": {"Pd": 0.62}, "their_moment_within_spheres_in_the_crystal_μB": {"Pd": 0.5}}, "structure": {"cell": {"a": 5.749, "b": 5.835, "c": 8.75}, "sites": [["Zn", "4e", 0, 0.25, 0.6185], ["Co", "4c", 0.25, 0.25, 0.25], ["Pd", "4a", 0, 0, 0], ["O", "8h", 0, 0.0302, 0.2563], ["O", "8i", 0.2384, 0.25, 0.0323]], "relaxed_in": "r²SCAN", "starting_structure": "a calculated one from the Alexandria database", "slab": {"atoms": 140, "thickness_A": 24.3, "surface_cell": {"a": 5.75, "b": 10.52, "gamma": 90.0}}}, "ground_state": {"method": "r²SCAN", "program": "dft", "energy_above_hull_meV_per_atom": 101, "magnetic_order": "antiferromagnetic"}, "notes_on_the_results": {"notes": ["Those differ slightly, which adds to the error of any difference between the runs, and can by itself fail a check.", "The band edges in HSE06 rest on its gap for the crystal, of 1.69 eV. If this gap lies between the filled and the empty d levels of Co, HSE06 may overstate it, since in pyrite it sets such levels over 1 eV farther apart than GW does (Zhang and Jiang, 2021, Front. Chem. 9, 747972).", "The crystal itself has a stress across the face that comes to 0.4 N/m, so the surface stress may be off by about as much.", "In r²SCAN+U (U = 2.3 eV on Co) the crystal has a gap of 0.27 eV. Here it's relaxed and cut without the U, which our slabs keep only for closed shells, or for magnets with a clear gap. The slab's d or f electrons may still have settled in other orbitals than the crystal's, which isn't checked directly.", "The remaining notes are on the crystal's structure and ground state.", "Without a U, the gap in r²SCAN of a compound with moments on an open d shell can be several times too narrow."]}, "run_times": {"this_property": ["The learned potential PET-OMat, first guess at the structure, which DFT may not use (28 atoms): 9 s on 4 vCPUs (AMD EPYC).", "The learned potential PET-OMat, screening and relaxations of candidate slabs, 4 runs: from 2.6 min (at most 96 atoms, 1 face) to 9.2 min (at most 197 atoms, 6 faces) on 16 vCPUs (AMD EPYC), summing to 20 min.", "r²SCAN single point, 22 runs (spin-polarised): from 20 s (28 atoms, 105 k-points) to 24 min (140 atoms, 15 k-points, cell with vacuum) on 16 vCPUs (AMD EPYC), summing to 2.8 h.", "r²SCAN single point, 5 runs (140 atoms, spin-polarised, cell with vacuum): from 16 min (60 k-points) to 54 min (49 k-points) on 32 vCPUs, summing to 2.3 h.", "r²SCAN relaxation in a fixed cell, with its SCF unconverged, 2 runs (84 atoms, 9 k-points, spin-polarised, cell with vacuum): 20 to 26 min each on 16 vCPUs (AMD EPYC).", "r²SCAN relaxation in a fixed cell (84 atoms, 9 k-points, spin-polarised, cell with vacuum, 13 steps): 3.5 h on 32 vCPUs (AMD EPYC).", "r²SCAN relaxation in a fixed cell (84 atoms, 12 k-points, spin-polarised, cell with vacuum, 6 steps): 58 min on 16 vCPUs (AMD EPYC).", "r²SCAN relaxation in a fixed cell, 9 runs (spin-polarised, cell with vacuum): from 3.5 min (84 atoms, 12 k-points, 6 steps) to 18 min (140 atoms, 9 k-points, 11 steps) on 16 vCPUs (AMD EPYC), summing to 78 min.", "r²SCAN relaxation in a fixed cell, 2 runs (140 atoms, 28 k-points, spin-polarised, cell with vacuum): 12 min (6 steps) and 28 min (12 steps) on 32 vCPUs (AMD EPYC).", "r²SCAN single point with band energies, 3 runs (spin-polarised): from 16 s (28 atoms, 64 k-points, bands at 1 k-point) to 22 min (140 atoms, 16 k-points, bands at 20 k-points, cell with vacuum) on 16 vCPUs (AMD EPYC), summing to 36 min.", "r²SCAN single point with band energies (28 atoms, 24 k-points, bands at 1 k-point, spin-polarised): 17 s on 4 vCPUs (AMD EPYC).", "HSE06 single point with band energies (28 atoms, 24 k-points, bands at 3 k-points, spin-polarised): 55 s on 16 vCPUs (AMD EPYC).", "HSE06 single point, 2 runs (84 atoms, spin-polarised, cell with vacuum): 14 min (4 k-points) and 20 min (6 k-points) on 16 vCPUs (AMD EPYC).", "HSE06 single point, 3 runs (84 atoms, 8 k-points, spin-polarised, cell with vacuum): 16 to 24 min each on 32 vCPUs (AMD EPYC), summing to 62 min.", "r²SCAN relaxation in a fixed cell, unfinished (84 atoms, 9 k-points, spin-polarised, cell with vacuum): 5.0 h on 32 vCPUs (AMD EPYC).", "Together these used 521 vCPU-hours.", "These runs were for 6 cuts of its faces together."]}}